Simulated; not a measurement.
{"formula": "BaCa2ZnF8", "space_group": "P-1", "property": "electric field gradients and quadrupole couplings", "method": {"name": "r²SCAN", "program": "dft", "known_error": "In our tests on 74 crystals, 83 quadrupole couplings of various elements lay typically 10% from the measured ones, and within 25% four times in five, though small ones can be far off."}, "notes": ["The gradients are for atoms at rest. Vzz is the tensor's principal value of largest size. A coupling is the size of eQVzz/h, for the isotope's tabulated quadrupole moment Q (Stone, IAEA, INDC(NDS)-0833, 2021). A site's number counts its element's sites in the structure's order.", "The remaining notes are on the crystal's structure and ground state.", "The gap of a halide in r²SCAN is typically 25 to 35% too narrow, by our tests."], "caution": "Some of these results are doubtful; see the notes after them.", "values": {"sites": {"Ba": {"Vzz_1e21_V_per_m2": -15.6, "asymmetry": 0.48, "isotope": "137Ba", "quadrupole_coupling_size_MHz": 89.2, "highest_NQR_line_MHz": 46.3}, "Ca": {"Vzz_1e21_V_per_m2": 2.3, "asymmetry": 0.12, "isotope": "43Ca", "quadrupole_coupling_size_MHz": 2.26, "highest_NQR_line_MHz": 0.485}, "Zn": {"Vzz_1e21_V_per_m2": 11.6, "asymmetry": 0.47, "Vzz_axis": "at 89° to its shortest bond (to F)", "isotope": "67Zn", "quadrupole_coupling_size_MHz": 34.3, "highest_NQR_line_MHz": 9.9}, "F1": {"Vzz_1e21_V_per_m2": -2.46, "asymmetry": 0.59}, "F2": {"Vzz_1e21_V_per_m2": 7.05, "asymmetry": 0.29}, "F3": {"Vzz_1e21_V_per_m2": 6.02, "asymmetry": 0.56}, "F4": {"Vzz_1e21_V_per_m2": -2.22, "asymmetry": 0.88}}}, "structure": {"cell": {"a": 4.345, "b": 5.444, "c": 7.574, "alpha": 90.92, "beta": 85.96, "gamma": 87.83}, "sites": [["Ba", "1a", 0, 0, 0], ["Ca", "2i", 0.4488, 0.5117, 0.2677], ["Zn", "1b", 0, 0, 0.5], ["F", "2i", 0.0657, 0.3111, 0.7292], ["F", "2i", 0.1638, 0.171, 0.297], ["F", "2i", 0.3577, 0.7486, 0.5141], ["F", "2i", 0.4911, 0.7294, 1.0036]], "relaxed_in": "r²SCAN", "starting_structure": "a calculated one from the Alexandria database"}, "ground_state": {"method": "r²SCAN", "program": "dft", "energy_above_hull_meV_per_atom": 115, "magnetic_order": "none"}, "notes_on_the_results": {"notes": ["Where the asymmetry is near 1, Vzz's sign and axis say little."]}, "run_times": {"this_property": ["r²SCAN single point with electric field gradients (12 atoms, 224 k-points): 9 s on 16 vCPUs (AMD EPYC)."]}}